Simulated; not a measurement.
{"formula": "KSmHP3O10", "space_group": "P-1", "property": "band gap under pressure", "method": {"name": "r²SCAN, from cells of slightly less and more volume with the shape and atoms relaxed, at 0 K", "program": "our DFT code", "known_error": "In our tests of r²SCAN on nine mostly stiff crystals without moments, the gap's dE/d ln V was on average 1.0 eV from the measured one and its dE/dP 7 meV per GPa, though a soft crystal's error per GPa can be many times that; none of those tests used our PAW files with 4f in the core."}, "notes": ["With 4f held in the core, the band edges are those of the other electrons, and the real crystal may have a 4f level between them.", "The remaining notes are on the crystal's structure and ground state.", "Sm is calculated as trivalent, with its 4f electrons held in the core, so their moment and levels are left out. Its PAW file is pslibrary's, regenerated with an added f projector that was set by agreement with VASP.", "Sm's empty 4f level may really lie below the conduction band, and narrow the gap.", "The gap in r²SCAN is usually too narrow, unless a real 4f level lies inside it."], "values": {"gap_slope_with_pressure_meV_per_GPa": 88.0, "gap_slope_with_log_volume_eV": -3.35, "least_direct_gap_slope_with_log_volume_eV": -3.91, "hydrostatic_bulk_modulus_GPa": 38.1}, "structure": {"cell": {"a": 6.961, "b": 7.729, "c": 8.563, "alpha": 73.49, "beta": 73.52, "gamma": 82.51}, "sites": [["K", "2i", 0.2076, 0.2181, 0.038], ["Sm", "2i", 0.2253, 0.1292, 0.5117], ["H", "2i", 0.3137, 0.6974, 0.0792], ["P", "2i", 0.1467, 0.5385, 0.639], ["P", "2i", 0.3286, 0.7291, 0.8152], ["P", "2i", 0.3296, 0.8082, 0.3412], ["O", "2i", 0.0421, 0.3455, 0.3358], ["O", "2i", 0.1348, 0.9277, 0.3699], ["O", "2i", 0.1345, 0.3387, 0.6759], ["O", "2i", 0.1938, 0.891, 0.7622], ["O", "2i", 0.2571, 0.6415, 0.009], ["O", "2i", 0.278, 0.6024, 0.4489], ["O", "2i", 0.2831, 0.564, 0.7514], ["O", "2i", 0.4173, 0.8003, 0.1626], ["O", "2i", 0.4498, 0.2475, 0.2427], ["O", "2i", 0.4644, 0.869, 0.426]], "relaxed_in": "r²SCAN", "starting_structure": "a calculated one from the Materials Project"}, "ground_state": {"method": "r²SCAN", "program": "our DFT code", "energy_above_hull_meV_per_atom": 0, "band_gap_eV": 6.32, "magnetic_order_without_4f_moments": "none"}, "notes_on_the_results": {"notes": ["With 2% less and more volume (steps of 0.02 in ln V), and the shape and atoms relaxed, the pressure changes by +0.80 and −0.72 GPa, which is a bulk modulus of 38.1 GPa. Each 1% of volume changes a by 0.16%, b by 0.47% and c by 0.26%, and the angles too.", "The r²SCAN gap changes by +63 meV when squeezed and by −71 meV when stretched, so dE/d ln V is −3.35 eV and dE/dP is 88.0 meV per GPa.", "The least direct gap changes by +76 meV when squeezed and by −81 meV when stretched, so its dE/d ln V is −3.91 eV and its dE/dP is 102.6 meV per GPa."]}, "run_times": {"this_property": ["Our DFT code, r²SCAN relaxation in a fixed cell, 11 runs (32 atoms, 100 k-points): from 36 s (4 steps) to 98 s (8 steps) on 16 vCPUs (AMD EPYC), summing to 11 min.", "Our DFT code, r²SCAN single point with band energies, 3 runs (32 atoms, 24 k-points, bands at 79 k-points): 20 to 22 s each on 16 vCPUs (AMD EPYC), summing to 64 s.", "Together these used 3.3 vCPU-hours."]}}